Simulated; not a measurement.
{"formula": "K2MgSiO4", "space_group": "Pca2_1", "property": "refractive index and optical absorption", "method": {"name": "r²SCAN by independent particles, moved to HSE06's gap, without excitons, local fields, phonons or spin–orbit coupling", "program": "dft", "known_error": "In our tests on 54 crystals with direct gaps over 1.2 eV, it missed the refractive index measured below the gap by 3% on average, while Abbe numbers were about a quarter too high, and absorption near the edge was often only half the measured."}, "notes": ["The remaining notes are on the crystal's structure and ground state.", "The gap in r²SCAN is typically 20 to 30% too narrow, by our tests."], "values": {"refractive_index_at_long_wavelengths": 1.58, "electronic_permittivity": 2.48, "refractive_index_at_589_nm": 1.59, "birefringence_at_long_wavelengths": 0.0, "birefringence_at_589_nm": 0.0, "abbe_number": 64, "onset_of_direct_absorption_at_1_per_μm_eV": 6.9, "onset_above_band_gap_eV": 1.01, "onset_of_direct_absorption_at_10_per_μm_eV": 7.41, "direct_absorption_at_589_nm_per_μm": 0, "efficiency_of_an_ideal_solar_cell_0.5_μm_thick_by_direct_absorption_percent": 0.0}, "structure": {"cell": {"a": 10.944, "b": 5.45, "c": 15.606}, "sites": [["K", "4a", 0.0118, 0.0064, 0], ["K", "4a", 0.0123, 0.5048, 0.3764], ["K", "4a", 0.2351, 0.5546, 0.7529], ["K", "4a", 0.2393, 0.0463, 0.622], ["Mg", "4a", 0.0093, 0.5088, 0.1272], ["Mg", "4a", 0.2396, 0.0349, 0.8749], ["Si", "4a", 0.0071, 0.0097, 0.2496], ["Si", "4a", 0.235, 0.5299, 0.503], ["O", "4a", 0.0126, 0.28, 0.7255], ["O", "4a", 0.0227, 0.8249, 0.6644], ["O", "4a", 0.0854, 0.9182, 0.8281], ["O", "4a", 0.1051, 0.4127, 0.5359], ["O", "4a", 0.148, 0.0638, 0.2799], ["O", "4a", 0.1737, 0.559, 0.0853], ["O", "4a", 0.2066, 0.3455, 0.9309], ["O", "4a", 0.2084, 0.7988, 0.4602]], "relaxed_in": "r²SCAN", "starting_structure": "a calculated one from the Materials Project"}, "ground_state": {"method": "r²SCAN", "program": "dft", "energy_above_hull_meV_per_atom": 0, "magnetic_order": "none"}, "notes_on_the_results": {"notes": ["Every transition is moved up by 0.98 eV, which makes the least direct gap 5.88 eV, as in HSE06. That is also its band gap.", "The transition across r²SCAN's least direct gap, at Γ, is forbidden or nearly so: its Kane energy 2|p|²/m is under 0.01 eV. The first transition at that point whose mean Kane energy is 1 eV or more lies 1.03 eV higher.", "Direct absorption that is under 1 per μm, but can still matter in a thick piece, begins at the least direct gap of 5.88 eV.", "The polarisations' onsets lie close together: their spread, from where one reaches 1 per μm to where all do, is 0.03 eV.", "Up to 13 eV, the mean ε₂, smoothed by 0.1 eV, has peaks of 2.5 at 9.6 eV and 2.4 at 10.6 eV.", "The onsets share the error of HSE06's gap. In our tests on crystals other than halides to which it gave 4 to 6 eV, HSE06 missed 14 measured band gaps by 0.4 eV on average, nearly always too narrow, and 28 edges of absorption by as much, either way."]}, "run_times": {"this_property": ["HSE06 single point with band energies (64 atoms, 6 k-points, bands at 6 k-points): 54 s on 32 vCPUs (AMD EPYC).", "r²SCAN single point with independent-particle optics (64 atoms, 24 k-points, 12-point k-mesh for the optics, 419 bands, k·p interpolation between the k-points): 99 s on 16 vCPUs (AMD EPYC).", "r²SCAN single point with independent-particle optics (64 atoms, 24 k-points, 1 k-point for the optics, 122 empty bands): 59 s on 16 vCPUs (AMD EPYC).", "Together these used 71 vCPU-minutes."]}}